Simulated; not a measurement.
{"step": "SiH2Cl2* → SiHCl2* + H*", "covered_by": "Si*, 12 in the cell, or 7.6 a nm²", "face": "IrSi(011)", "about": "Part of a network of reactions for the thermal atomic layer deposition of IrSi on itself. The slab was cut from the crystal at rev-vdW-DF2's lattice (a = 5.556, b = 3.295, c = 6.265 Å), and is 7.4 Å thick, with its lowest 50% of atoms held and Si outermost. In rev-vdW-DF2 it had the lowest surface energy, by only 1 to 3%, of 38 endings of 9 low-index faces that aren't polar, each in its smallest cell, at chemical potentials midway between those of the film's equilibria with its two neighbouring solids. In rev-vdW-DF2's tests of this slab with Cl, CO and an adatom, a finer k-mesh than the energies' moved an energy of adsorption by up to 0.03 eV (1.6%), and more held layers by 0.07 eV (4.1%), where the percentages are of those energies' mean size.", "method": "Plane-wave PAW DFT in our DFT code. rev-vdW-DF2 made the structures and vibrations, from starts that learned potentials proposed, and r²SCAN+rVV10, optB88-vdW and RPBE are single points on those structures. optB88-vdW is close kin to rev-vdW-DF2, so their agreement shows little. RPBE has no dispersion, so it binds large fragments too weakly, to the slab and to each other. A star marks what is adsorbed. Energies are electronic, with no zero-point energy unless they say so. PET-MAD ran with D3 dispersion. The slab is Ir48Si48, with its lowest 48 atoms held, in a cell of 1.57 nm² by 27.5 Å, with a dipole correction. Its k-mesh is 2×2 shifted for structures and 2×2 shifted for energies, which are extrapolated from a Gaussian smearing of 0.2 eV. Each energy had a search for lower electronic states. rev-vdW-DF2's also tested for a magnet, and the other methods have spin only where it found one. In a bond or a structure the slab's atoms are marked (s) and the layer's (l), and z is from the slab's highest atom under the layer alone. Atoms count as bonded within 1.22 times the sum of their covalent radii plus 0.1 Å, and hollows of different stacking aren't told apart. Wavenumbers are with the slab held still, so by the reduced mass the stretch of a bond to one of its atoms is too low, by up to about half where that atom is much the lighter. The layer is held still too, so the stretch of a heavy atom's bond to one of its light atoms can be several times too low. The layer serves as the surface. Its atoms stay near their places in the lowest arrangement found in which all touch the slab, and none of the slab's moves by over about 1.8 Å. Each energy is taken against that layer alone. Whatever the equation names is added to the whole layer. Whether such a layer would form, or last at a process's temperature, isn't tested here. Each reactant and product is at its lowest found, in a cell of its own with the whole layer. But SiH2Cl2* was sought by landing the free molecule, so a lower form may lie behind a barrier. A path may pass through such a form, and the values still count from the given one.", "the_layer_alone_in_rev-vdW-DF2": {"copies_by_their_bonds": {"Si to 2 Ir and 1 Si": 8, "Si to 2 Ir": 4}, "contacts_of_bonding_length_between_copies": {"Si–Si": 12}}, "search": "The learned potential PET-MAD began 18 scans and 40 guesses with the bonds half made, and refined the lowest. DFT tried 3 of its lowest paths, and a lower one may exist. Moves between sites are taken to be faster than the step.", "known_errors": ["Against 15 barriers of small molecules on Ru, Rh, Ir and NiAl, derived from measurements (three are those of functionals that match molecular beams, one of them RPBE), the mean absolute error was 0.41 eV (46% of the mean size) in rev-vdW-DF2, 0.50 (55%) in r²SCAN+rVV10, 0.35 (39%) in optB88-vdW and 0.16 (18%) in RPBE. On average rev-vdW-DF2 put the 7 from the gas 0.56 eV (77%) too low, the 5 splittings on the surface 0.29 eV (31%) too low and the 3 recombinations 0.28 eV (22%) too high. In rev-vdW-DF2, 29 differences between them of over 0.2 eV (0.87 on average) were 58% off, and 86% had the right sign. So rev-vdW-DF2 missed our pass mark (0.2 eV and 25%, with differences under 50% off and 85% right in sign). RPBE met it. Trends between faces are barely tested. No measured case had a halogen, a precursor or a large ligand, or was on Mo or a silicide.", "That check is of clean faces. Among spectators only two values were checked, water's binding among O on Ru and CO's barrier to burning among O on Rh (with 0.44 of a layer, against the measured 0.5), and the mean absolute error was 0.18 eV (20% of the mean size) in rev-vdW-DF2, 0.33 (37%) in r²SCAN+rVV10, 0.18 (21%) in optB88-vdW and 0.27 (30%) in RPBE. These are too few for a pass.", "A lower arrangement may exist. A fragment that is no step's reactant has seldom had such a start.", "Of 161 random states and tops on covered faces, a search twice as long from another seed found one lower by over 0.1 eV for 29 (18%), by 1.12 eV at most, and only a higher one for 25. It found one for 1 of the 2 that had none.", "In 14 random cases with no spin in the narrower cells, VASP's r²SCAN+rVV10 gave the saddles' heights over their two ends within 0.008 eV of this program's on average (1.0% of their mean size), and 0.04 eV at worst."], "outcome": "The top is a saddle that was converged on DFT's forces, with a negative curvature along its mode. DFT relaxations from its two sides gave the structures before and after it. Those could stop at 0.05 eV/Å, so either may be a shelf and no true minimum.", "top_above_the_reactants_eV": {"covered": {"rev-vdW-DF2": 0.16, "r²SCAN+rVV10": 0.16, "optB88-vdW": 0.22, "RPBE": 0.3, "range": "0.14 eV, 67% of their mean size (0.06 eV without RPBE)"}, "clean": {"rev-vdW-DF2": 0.04, "r²SCAN+rVV10": 0.01, "optB88-vdW": 0.09, "RPBE": 0.13}}, "top_above_the_free_molecule_eV": {"covered": {"rev-vdW-DF2": -0.27, "r²SCAN+rVV10": -0.3, "optB88-vdW": -0.28, "RPBE": 0.54, "range": "0.84 eV, 242% of their mean size (0.03 eV without RPBE)", "signs": "differ, but only by RPBE's"}, "clean": {"rev-vdW-DF2": -0.41, "r²SCAN+rVV10": -0.51, "optB88-vdW": -0.39, "RPBE": 0.37}}, "top_above_the_products_eV": {"covered": {"rev-vdW-DF2": 1.12, "r²SCAN+rVV10": 1.36, "optB88-vdW": 1.22, "RPBE": 1.2, "range": "0.24 eV, 20% of their mean size (0.24 eV without RPBE)"}, "clean": {"rev-vdW-DF2": 1.67, "r²SCAN+rVV10": 1.98, "optB88-vdW": 1.47, "RPBE": 1.48}}, "reaction_energy_eV": {"covered": {"rev-vdW-DF2": -0.95, "r²SCAN+rVV10": -1.2, "optB88-vdW": -0.99, "RPBE": -0.9, "range": "0.30 eV, 30% of their mean size (0.25 eV without RPBE)", "signs": "agree"}, "clean": {"rev-vdW-DF2": -1.63, "r²SCAN+rVV10": -1.97, "optB88-vdW": -1.38, "RPBE": -1.35}}, "rise_of_the_top_from_the_clean_face_eV": {"rev-vdW-DF2": 0.13, "r²SCAN+rVV10": 0.21, "optB88-vdW": 0.11, "RPBE": 0.17, "range": "0.10 eV, 65% of their mean size (0.10 eV without RPBE)", "signs": "agree"}, "rates": {"about": "By transition-state theory, at kT/h over the highest in free energy of the top and the two sides, with no tunnelling, diffusion or count of equivalent paths. Where two fragments meet, a constant is per site, and is to be multiplied by both coverages. The adsorbate's atoms vibrate harmonically on a rigid slab, with imaginary modes and those under 50 cm⁻¹ raised to that, which understates the entropy of what is loosely bound. They leave out the layer's own vibrations and the entropy of its arrangements.", "°C": [200, 300, 400], "forward": {"rev-vdW-DF2_zero_point_change_to_the_top_eV": -0.06, "rev-vdW-DF2_prefactor_over_the_top_at_300_°C_per_s": "3.8e+11", "log10_rate_constant_per_s": {"rev-vdW-DF2": [10.5, 10.7, 10.8], "r²SCAN+rVV10": [10.6, 10.8, 10.9], "optB88-vdW": [9.8, 10.2, 10.4], "RPBE": [9.1, 9.5, 9.8], "range": [1.5, 1.3, 1.1], "range_without_RPBE": [0.8, 0.6, 0.5]}}, "backward": {"rev-vdW-DF2_zero_point_change_to_the_top_eV": -0.05, "rev-vdW-DF2_prefactor_over_the_top_at_300_°C_per_s": "2.9e+12", "log10_rate_constant_per_s": {"rev-vdW-DF2": [1.0, 3.0, 4.5], "r²SCAN+rVV10": [-1.5, 0.9, 2.7], "optB88-vdW": [0.0, 2.2, 3.7], "RPBE": [0.2, 2.4, 3.9], "range": [2.5, 2.1, 1.8], "range_without_RPBE": [2.5, 2.1, 1.8]}}, "from_the_gas": {"about": "Of an ideal gas that is trapped at every collision, and then either leaves or takes this step, on 15 sites a nm².", "collisions_per_site_and_s_at_10_Pa": [8000.0, 7300.0, 6700.0], "log10_chance_per_collision": {"rev-vdW-DF2": [-1.2, -1.6, -1.8], "r²SCAN+rVV10": [-0.9, -1.3, -1.6], "optB88-vdW": [-1.1, -1.5, -1.7], "RPBE": [-9.8, -8.7, -7.9], "range": [8.9, 7.4, 6.3], "range_without_RPBE": [0.3, 0.3, 0.2]}}}, "in_rev-vdW-DF2": {"apart": {"SiH2Cl2*": "no bond to the slab", "SiHCl2*": "Si to 1 Si", "H*": "H to 1 Si"}, "along_the_path": {"before": {"eV_against_the_top_on_the_structures_mesh": -0.15, "parting_Si2–H4_Å": 1.49, "bonded": "no bond to the slab"}, "top": {"eV_against_the_top_on_the_structures_mesh": 0.0, "parting_Si2–H4_Å": 1.62, "bonded": "Si to 1 Si; H to 1 Si"}, "after": {"eV_against_the_top_on_the_structures_mesh": -1.08, "parting_Si2–H4_Å": 3.15, "bonded": "Si to 1 Si; H to 1 Si"}}, "at_the_top": {"bonds_to_the_slab_Å": {"Si2–Si(l)": [2.76], "H4–Si(s)": [1.84]}, "own_bonds_Å": {"Cl1–Si2": 2.12, "Si2–H3": 1.49, "Si2–H4": 1.62, "Si2–Cl5": 2.09}, "bader_charge_e": -0.29, "bader_charges_e": {"Cl1": -0.74, "Si2": 2.39, "H3": -0.62, "H4": -0.57, "Cl5": -0.74}, "work_function_eV": {"the_layer_alone": 4.72, "with_it": 5.06}, "wavenumbers_cm-1": "23i 33 45 59 116 178 210 406 476 547 693 777 823 1327 2140", "structure_Å": "Cl1 0.00 0.00 4.03; Si2 1.04 -1.55 3.04; H3 2.44 -1.25 3.45; H4 0.54 -0.98 1.61; Cl5 0.27 -3.24 4.00; Si(l) 1.91 -3.20 1.00; Si(s) 0.26 -0.32 -0.09"}}, "notes": ["SiH2Cl2* is taken as it lands from the gas, with no full bond from its Si to the slab. A form with one may be much lower, and may be the one in which it lands on another face.", "In RPBE the reactant lies above the free molecule at this structure, so barriers and rates from that state mean little there."], "doubts": ["Some of these results are doubtful; see the notes after them."], "notes_on_the_results": {"doubts": ["In rev-vdW-DF2 1 of 5 starts of SiH2Cl2* on the clean face didn't stay as they were. The lowest of those became SiHCl* + Cl* + H*, 1.90 eV below the given state, which may be short-lived.", "SiHCl2* has a pose 1.02 eV lower in rev-vdW-DF2 that counts as broken, though its Cl–Si distance is only 2.89 Å, so its energy depends on where a bond is taken to end.", "In rev-vdW-DF2 2 of 4 starts of SiHCl2* didn't stay as they were. The lowest of those became SiHCl* + Cl*, 1.02 eV below the given state, which may be short-lived.", "In rev-vdW-DF2 4 of 5 starts of SiHCl2* on the clean face didn't stay as they were. The lowest of those became SiHCl* + Cl*, 0.48 eV below the given state, which may be short-lived."]}, "run_times": ["a search for a fragment's layers with the learned potential PET-MAD (132 atoms): 5,184 s on 16 vCPUs (AMD EPYC).", "anneals by molecular dynamics, and relaxations with a learned potential, and not DFT (108 atoms): 85 s on one shared H100.", "relaxations with a learned potential, and not DFT (108 atoms): 2 s on one shared H100.", "rev-vdW-DF2 relaxation of a slab in our DFT code, 5 runs (108 atoms): 117 to 233 s each on 16 vCPUs (AMD EPYC, Intel Xeon).", "rev-vdW-DF2 single point on a slab in our DFT code, with a search for lower electronic states, 4 runs (108 to 113 atoms): 28 to 1,047 s each on 16 vCPUs (AMD EPYC, Intel Xeon).", "a search for a fragment's poses with the learned potential PET-MAD (113 atoms): 776 s on 16 vCPUs (AMD EPYC).", "a search for a step's saddles with the learned potential PET-MAD (113 atoms): 1,047 s on 16 vCPUs (AMD EPYC).", "rev-vdW-DF2 search for a saddle and its ends in our DFT code, with the learned potential PET-MAD choosing the steps (113 atoms): 1,662 s on 16 vCPUs (Intel Xeon).", "r²SCAN+rVV10 single point on a slab in our DFT code, with a search for lower electronic states, 2 runs (108 to 113 atoms): 169 to 390 s each on 16 vCPUs (AMD EPYC, Intel Xeon).", "optB88-vdW single point on a slab in our DFT code, with a search for lower electronic states, 2 runs (108 to 113 atoms): 74 to 82 s each on 16 vCPUs (Intel Xeon).", "RPBE single point on a slab in our DFT code, with a search for lower electronic states, 2 runs (108 to 113 atoms): 29 to 46 s each on 16 vCPUs (AMD EPYC, Intel Xeon).", "rev-vdW-DF2 force constants of an adsorbate by finite differences in our DFT code (113 atoms): 1,194 s on 16 vCPUs (Intel Xeon)."]}